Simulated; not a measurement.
{"material": "amorphous SiO₂/largely crystalline HfO₂ with an oxide layer of 50% Ga and 50% Sn, at 3.6×10¹⁴ cations/cm²", "family": "thinner and thicker dipole layers between amorphous silica and largely crystalline hafnia", "design": {"dopant": "Sn", "codopant": "Ga", "share": 50, "cations": 4}, "added_cations_1e14_per_cm2": {"Ga": 1.81, "Sn": 1.81}, "method": "Learned potentials made this structure. NEP89 quenched the two films, and PET-MAD relaxed them, and then, with every mass set to 25 u, melted the middle of the stack at 5000 K, held it at 3200 K for 4.5 ps, cooled it to 1400 K in 9 ps and then to 100 K, and relaxed it. r²SCAN at 500 eV (PAW, Γ point, dipole correction) then relaxed it for up to 12 steps, towards 0.12 eV/Å. Atoms tagged 0 stayed where the potentials put them, and those tagged 2 moved as one body. The undoped stacks' and crystalline oxides' values were calculated beforehand in the DFT code, with the same PAW files. A threshold shift is the vacuum step of a blank, which is the same stack with a layer of HfO₂, less this stack's. The blank's layer has as many cations as this one. What HSE06 adds to the blank is taken from a blank with eight. No cell was tested for whether bonds still join the silica to the hafnia.", "check_against_measurements": "At this dose the method failed its check. With La, Al and Y, mean shifts from the blank were 0.165 V off, where predicting no shift gives 0.166, though the three came out in the measured order. From the stack with no layer, which wasn't the check's zero, they were 0.05 V off. The measured values were interpolated or scaled from other doses, and the other elements and quantities are unchecked at this one. No measured shift was compared for Ga. No measured shift was compared for Sn.", "limits": "There is no silicon channel, gate metal or fixed charge, and the layer was put at the interface by hand. The potentials have no explicit long-range electrostatics. PET-MAD's energies favour large dipoles more than r²SCAN's do, so it probably exaggerates differences between layers. The slab's free faces can set its gap. The melt's height is fixed by an assumed volume for each oxide, which the added thickness mostly repeats.", "note": "This is one small glass. Its step scatters from glass to glass by 0.6 to 1.2 V, depending on the layer, so only the mean of many is a prediction. A state's shares are as the DFT code divides it among the atoms, and another division would give other shares.", "zero_of_the_shifts": "The blank only adds HfO₂ to HfO₂, which should shift nothing, yet its vacuum step lies 0.21 ± 0.05 V from that of the stack with no layer, for an unknown cause. So the zero of these shifts is unsure by about that much, and those from the blank were mostly more negative than the measured ones.", "threshold_shift_of_all_cells_V": {"mean": 0.028, "standard_error": 0.079, "cells": 119, "mean_from_the_stack_with_no_layer": 0.277}, "r2SCAN": {"vacuum_step_hafnia_less_silica_eV": 0.035, "slab_gap_eV": 2.6, "highest_filled_state_shares": {"Si": 0.0, "O": 0.95, "Hf": 0.05, "Sn": 0.0, "Ga": 0.0}, "lowest_empty_state_shares": {"Si": 0.07, "O": 0.57, "Hf": 0.04, "Sn": 0.28, "Ga": 0.04}, "threshold_shift_V": -1.356, "largest_force_left_eV_per_angstrom": 0.083, "dopants": {"Ga": {"effective_coordination_number": 3.83, "oxygen_bond_angstrom": 1.834, "share_of_its_oxygens_on_Si": 0.5, "share_of_its_oxygens_on_Hf": 0.33}, "Sn": {"effective_coordination_number": 4.6, "oxygen_bond_angstrom": 2.01, "share_of_its_oxygens_on_Si": 0.56, "share_of_its_oxygens_on_Hf": 0.44}}, "Si_O_Si_bridges": 42, "oxygens_on_one_Si": 12, "O_O_bonds": 0}, "structure_from_the_learned_potentials": {"cell_angstrom": [10.5, 10.5, 28.0], "elements": "Si Si O O O O Si Si O Si Si Si O O Si O O O O O Si Si Si O Si Si O O Si Si O Si O O O O O Si Si O O O O O O O O O O O Si O Si O O O Si O O O Si O O O O O O O O Si Si O O O O O Hf Hf Hf O O O Hf O O O O O Hf O Hf O Hf O O O O Hf O O Hf O Hf Hf Hf O O Hf Hf O Hf O O O O O Hf O O O O O Hf Hf Hf O Hf O Hf O O O O O O Hf O O O O O Hf O Hf O O O Sn O Ga O Ga Sn O O", "tags": "11101110100010000010101010011111000100001110011001001010010111100110010111211111121212222121212112221222111211222212111221212112221111222222112111111111111", "positions_angstrom": [[3.712, 0.603, 12.397], [8.183, 0.971, 9.243], [1.93, 5.701, 9.617], [2.651, 1.291, 7.301], [3.993, 7.199, 13.255], [8.164, 9.74, 12.113], [4.839, 8.226, 12.371], [8.625, 1.405, 6.191], [9.007, 7.203, 12.193], [2.862, 2.906, 7.231], [1.826, 6.92, 8.584], [10.411, 3.842, 6.142], [9.009, 8.772, 17.591], [6.499, 3.457, 7.464], [7.624, 4.631, 7.509], [4.256, 3.054, 6.31], [7.015, 5.874, 6.685], [8.949, 10.359, 5.769], [4.769, 9.852, 13.004], [7.37, 8.236, 5.643], [9.485, 0.124, 11.71], [3.783, 0.12, 7.338], [2.519, 4.274, 10.039], [3.461, 9.398, 6.307], [7.818, 8.186, 11.785], [7.291, 8.768, 8.849], [8.755, 1.414, 7.834], [2.486, 3.399, 16.44], [9.136, 5.365, 15.686], [7.542, 3.845, 10.241], [9.44, 1.554, 12.42], [4.9, 3.559, 11.861], [2.096, 7.242, 5.438], [6.136, 8.044, 7.959], [7.091, 1.838, 5.705], [2.345, 3.667, 13.449], [9.135, 4.276, 7.054], [0.604, 6.722, 5.925], [6.324, 7.329, 6.496], [3.176, 3.6, 8.69], [4.49, 1.955, 11.89], [0.352, 9.934, 12.18], [7.501, 2.267, 9.881], [7.843, 4.937, 9.072], [9.776, 2.42, 5.559], [7.524, 7.979, 10.212], [1.873, 8.281, 9.567], [1.421, 3.504, 6.724], [3.222, 7.095, 7.761], [8.044, 6.428, 16.189], [3.409, 7.758, 6.283], [8.639, 8.682, 7.89], [8.871, 3.058, 12.58], [4.869, 7.239, 5.774], [4.906, 1.78, 14.648], [10.0, 7.893, 5.66], [8.78, 8.806, 6.242], [2.917, 10.386, 11.178], [7.026, 10.352, 9.097], [3.687, 4.446, 11.174], [1.108, 4.11, 12.495], [8.774, 4.005, 11.258], [1.327, 3.573, 10.944], [5.224, 0.85, 7.114], [3.758, 9.966, 8.799], [1.344, 5.772, 12.526], [6.096, 4.048, 10.914], [0.204, 5.249, 5.305], [0.657, 6.54, 7.542], [3.151, 9.2, 10.066], [5.748, 2.313, 6.592], [9.411, 0.365, 10.108], [2.581, 5.915, 15.415], [9.743, 1.127, 17.351], [7.788, 2.441, 22.69], [1.56, 0.457, 15.909], [5.824, 10.426, 15.0], [5.82, 4.137, 18.316], [7.25, 7.564, 17.574], [2.661, 0.799, 13.628], [7.029, 9.18, 15.941], [2.538, 5.945, 22.684], [10.418, 7.709, 18.59], [10.229, 2.443, 22.633], [8.304, 4.137, 15.102], [7.79, 5.939, 22.685], [2.531, 9.444, 22.687], [10.183, 7.696, 20.676], [8.934, 7.692, 22.263], [6.404, 7.874, 12.533], [6.347, 9.44, 21.162], [9.668, 9.957, 14.747], [8.935, 0.69, 22.265], [0.73, 2.709, 19.004], [7.46, 4.187, 20.873], [1.274, 8.221, 13.925], [3.526, 9.207, 18.798], [3.681, 0.692, 22.263], [4.934, 0.69, 20.678], [7.463, 0.688, 20.877], [2.023, 5.086, 17.333], [4.934, 7.69, 20.676], [3.682, 7.693, 22.26], [3.684, 4.192, 22.264], [0.965, 0.891, 18.225], [6.204, 9.309, 18.94], [10.185, 6.27, 14.72], [1.098, 5.945, 21.157], [8.683, 10.38, 16.322], [6.197, 6.142, 18.998], [6.348, 5.939, 21.162], [7.462, 7.692, 20.875], [4.934, 4.191, 20.68], [10.185, 0.692, 20.677], [2.988, 1.29, 17.937], [10.23, 5.944, 22.63], [4.4, 7.44, 18.649], [5.714, 2.251, 18.948], [5.34, 7.522, 16.985], [2.212, 7.696, 20.868], [2.213, 0.695, 20.871], [0.874, 5.767, 19.035], [6.347, 2.438, 21.163], [6.548, 3.117, 14.922], [1.095, 9.445, 21.158], [1.316, 7.305, 17.151], [4.716, 0.26, 18.607], [10.226, 9.445, 22.632], [1.098, 2.444, 21.16], [2.536, 2.444, 22.688], [7.787, 3.876, 18.156], [4.645, 0.087, 16.5], [8.854, 6.381, 18.703], [5.506, 3.948, 16.402], [4.972, 9.44, 22.63], [8.935, 4.189, 22.26], [4.978, 2.44, 22.636], [4.98, 5.944, 22.636], [7.783, 9.441, 22.695], [2.212, 4.194, 20.873], [3.641, 5.553, 18.3], [9.546, 4.452, 18.7], [10.184, 4.19, 20.674], [3.198, 1.654, 15.921], [7.276, 1.247, 15.504], [5.044, 4.256, 13.365], [10.218, 3.752, 13.222], [0.968, 10.254, 14.075], [10.273, 4.822, 16.794], [1.232, 7.182, 15.402], [0.802, 9.514, 19.034], [0.055, 7.028, 13.006], [3.36, 5.378, 13.68], [7.366, 2.861, 13.085], [4.29, 8.295, 10.844]]}, "structure_after_r2SCAN": {"cell_angstrom": [10.5, 10.5, 28.0], "elements": "Si Si O O O O Si Si O Si Si Si O O Si O O O O O Si Si Si O Si Si O O Si Si O Si O O O O O Si Si O O O O O O O O O O O Si O Si O O O Si O O O Si O O O O O O O O Si Si O O O O O Hf Hf Hf O O O Hf O O O O O Hf O Hf O Hf O O O O Hf O O Hf O Hf Hf Hf O O Hf Hf O Hf O O O O O Hf O O O O O Hf Hf Hf O Hf O Hf O O O O O O Hf O O O O O Hf O Hf O O O Sn O Ga O Ga Sn O O", "tags": "11101110100010000010101010011111000100001110011001001010010111100110010111211111121212222121212112221222111211222212111221212112221111222222112111111111111", "positions_angstrom": [[3.645, 0.635, 12.402], [8.178, 0.981, 9.251], [1.932, 5.701, 9.606], [2.651, 1.291, 7.301], [3.955, 7.204, 13.266], [8.117, 9.783, 12.086], [4.78, 8.247, 12.378], [8.625, 1.405, 6.191], [8.957, 7.246, 12.231], [2.862, 2.906, 7.231], [1.826, 6.92, 8.584], [10.411, 3.842, 6.142], [8.855, 8.745, 17.634], [6.499, 3.457, 7.464], [7.624, 4.631, 7.509], [4.256, 3.054, 6.31], [7.015, 5.874, 6.685], [8.949, 10.359, 5.769], [4.672, 9.862, 13.0], [7.37, 8.236, 5.643], [9.462, 0.143, 11.72], [3.783, 0.12, 7.338], [2.513, 4.276, 10.047], [3.461, 9.398, 6.307], [7.778, 8.222, 11.793], [7.291, 8.768, 8.849], [8.755, 1.414, 7.834], [2.337, 3.387, 16.43], [9.038, 5.382, 15.691], [7.527, 3.854, 10.257], [9.444, 1.568, 12.442], [4.877, 3.572, 11.874], [2.096, 7.242, 5.438], [6.136, 8.044, 7.959], [7.091, 1.838, 5.705], [2.322, 3.708, 13.439], [9.135, 4.276, 7.054], [0.604, 6.722, 5.925], [6.324, 7.329, 6.496], [3.176, 3.6, 8.69], [4.444, 1.974, 11.886], [0.306, 9.916, 12.196], [7.495, 2.284, 9.862], [7.843, 4.937, 9.072], [9.776, 2.42, 5.559], [7.519, 7.986, 10.212], [1.851, 8.296, 9.538], [1.421, 3.504, 6.724], [3.222, 7.095, 7.761], [7.945, 6.45, 16.173], [3.409, 7.758, 6.283], [8.639, 8.682, 7.89], [8.837, 3.061, 12.618], [4.869, 7.239, 5.774], [4.826, 1.763, 14.604], [10.0, 7.893, 5.66], [8.78, 8.806, 6.242], [2.874, 10.425, 11.153], [7.026, 10.352, 9.097], [3.684, 4.462, 11.162], [1.072, 4.148, 12.5], [8.737, 4.014, 11.293], [1.312, 3.594, 10.949], [5.224, 0.85, 7.114], [3.758, 9.966, 8.799], [1.29, 5.806, 12.526], [6.079, 4.045, 10.922], [0.204, 5.249, 5.305], [0.657, 6.54, 7.542], [3.116, 9.222, 10.067], [5.748, 2.313, 6.592], [9.409, 0.392, 10.115], [2.516, 5.911, 15.451], [9.674, 1.059, 17.32], [7.578, 2.395, 22.713], [1.518, 0.424, 15.905], [5.734, 10.433, 15.024], [5.657, 4.095, 18.332], [7.119, 7.514, 17.604], [2.563, 0.83, 13.602], [6.906, 9.158, 15.936], [2.328, 5.9, 22.706], [10.264, 7.669, 18.62], [10.02, 2.398, 22.656], [8.198, 4.176, 15.063], [7.58, 5.894, 22.708], [2.321, 9.399, 22.71], [9.973, 7.65, 20.699], [8.724, 7.647, 22.286], [6.351, 7.925, 12.517], [6.137, 9.395, 21.185], [9.593, 9.915, 14.756], [8.725, 0.644, 22.288], [0.554, 2.671, 19.01], [7.251, 4.142, 20.896], [1.226, 8.224, 13.964], [3.358, 9.183, 18.749], [3.472, 0.646, 22.286], [4.724, 0.645, 20.701], [7.253, 0.642, 20.9], [1.875, 5.056, 17.366], [4.724, 7.644, 20.699], [3.472, 7.648, 22.283], [3.474, 4.147, 22.287], [0.854, 0.852, 18.256], [6.01, 9.24, 18.953], [10.118, 6.28, 14.747], [0.888, 5.9, 21.18], [8.583, 10.32, 16.327], [6.035, 6.102, 19.013], [6.138, 5.894, 21.184], [7.252, 7.646, 20.898], [4.724, 4.145, 20.703], [9.975, 0.646, 20.7], [2.87, 1.302, 17.952], [10.02, 5.899, 22.653], [4.259, 7.425, 18.646], [5.58, 2.221, 18.982], [5.213, 7.471, 16.982], [2.002, 7.65, 20.891], [2.003, 0.649, 20.894], [0.703, 5.718, 19.056], [6.137, 2.392, 21.186], [6.48, 3.095, 14.937], [0.885, 9.399, 21.18], [1.189, 7.259, 17.188], [4.554, 0.236, 18.633], [10.016, 9.399, 22.655], [0.888, 2.398, 21.182], [2.326, 2.399, 22.711], [7.621, 3.865, 18.123], [4.571, 0.143, 16.527], [8.696, 6.336, 18.71], [5.348, 3.831, 16.412], [4.762, 9.395, 22.653], [8.725, 4.143, 22.283], [4.768, 2.395, 22.659], [4.77, 5.899, 22.659], [7.573, 9.395, 22.718], [2.002, 4.148, 20.896], [3.504, 5.516, 18.297], [9.382, 4.399, 18.713], [9.974, 4.144, 20.697], [3.117, 1.673, 15.932], [7.2, 1.233, 15.53], [5.018, 4.274, 13.377], [10.192, 3.766, 13.237], [0.897, 10.242, 14.098], [10.127, 4.794, 16.805], [1.17, 7.18, 15.438], [0.635, 9.471, 19.049], [-0.002, 7.035, 13.047], [3.336, 5.391, 13.738], [7.327, 2.814, 13.096], [4.23, 8.302, 10.85]]}, "run_times": ["melt and quench of 2 cells with the learned potential PET-MAD, 64 runs (155 atoms): 1,915 to 4,981 s each on 4 vCPUs (AMD EPYC, Intel Xeon).", "r²SCAN relaxation, 128 runs (155 atoms): 108 to 999 s each on 16 vCPUs (AMD EPYC, Intel Xeon).", "HSE06 single point, 4 runs (155 atoms): 549 to 798 s each on 16 vCPUs (AMD EPYC, Intel Xeon)."]}